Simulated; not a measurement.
{"formula": "Ta4Nb2Fe7", "space_group": "R-3m", "property": "altermagnetism and spin splitting", "method": {"name": "r²SCAN", "program": "dft", "known_error": "Its classing of a given order agreed with a second analysis for all 137 antiferromagnets in our tests, so it is as sure as the calculated order and structure."}, "notes": ["The values leave out spin–orbit coupling.", "The remaining notes are on the crystal's structure and ground state.", "r²SCAN puts the magnetic metals Cr, Fe and Co too low in energy beside many of their compounds, so one that has been made can seem unstable, most of all where that element is among its competing phases.", "A non-collinear magnetic order, of which none was calculated, may be lower.", "r²SCAN can give a metal moments that are too large, or that the real one lacks, and can choose the wrong order."], "structure": {"cell": {"a": 4.901, "c": 26.914}, "sites": [["Ta", "6c", 0, 0, 0.168], ["Ta", "6c", 0, 0, 0.4519], ["Nb", "6c", 0, 0, 0.3482], ["Fe", "3a", 0, 0, 0], ["Fe", "18h", 0.1662, 0.8338, 0.7419]], "relaxed_in": "r²SCAN", "starting_structure": "a calculated one, made by putting other elements into a structure from the Materials Project or the Crystallography Open Database and relaxing it with the learned potential PET-OMat"}, "values": {"is_altermagnet": false, "largest_spin_moment_within_a_sphere_μB": 2.71}, "ground_state": {"method": "r²SCAN", "program": "dft", "energy_above_hull_meV_per_atom": 3, "magnetic_order": "antiferromagnetic"}, "notes_on_the_results": {"notes": ["In the calculated order, spins are parallel out to 4.90 Å, and opposed in all of the Fe2–Fe2 pairs at 4.92 Å and in none at 4.94 Å. An element's sites are numbered as they come in the structure. The real crystal's pattern can be another.", "It isn't an altermagnet, since a translation takes one spin's atoms to the other's, which makes the two spins' bands the same at every k-point. None of the orders that were searched is one."]}}